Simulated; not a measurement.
{"formula": "Hf2TiInB", "space_group": "P4/mmm", "property": "Bader charges", "method": {"name": "r²SCAN, with Bader's analysis of the density", "program": "our DFT code", "known_error": "In our tests on over 100 crystals, our DFT code's and VASP's mean charges of an element differed by 0.01 e in the median, and by about 0.3 e at most, in perchlorates, where our DFT code's match a calculation with all the electrons."}, "notes": ["A Bader charge is not an oxidation state: in a salt it's usually smaller, and in an alloy it also counts how the atoms share the space.", "Our own script averages the atoms' charges, and gives any maximum of the density on a bond between two like atoms of a non-metal or metalloid to those atoms.", "Electrons between the atoms, as in an electride, count as an atom's unless the density has a maximum there.", "The values leave out spin–orbit coupling."], "caution": "The crystal's structure or ground state is in some doubt; see the notes after the results.", "values": {"mean_charges_e": {"Hf": 1.33, "Ti": 1.23, "In": -1.47, "B": -2.44}, "mean_basin_volumes_Å3": {"Hf": 16.2, "Ti": 12.2, "In": 30.3, "B": 16.6}}, "structure": {"cell": {"a": 4.577, "c": 4.364}, "sites": [["Hf", "2e", 0, 0.5, 0.5], ["Ti", "1a", 0, 0, 0], ["In", "1c", 0.5, 0.5, 0], ["B", "1b", 0, 0, 0.5]], "relaxed_in": "r²SCAN", "starting_structure": "a calculated one from the Alexandria database"}, "ground_state": {"method": "r²SCAN", "program": "our DFT code", "energy_above_hull_meV_per_atom": 33, "magnetic_order": "antiferromagnetic"}, "notes_on_the_results": {"notes": ["The remaining notes are on the crystal's structure and ground state.", "Only some starts reach its moments, and DFT often gives such a metal moments that the real one lacks, so this one's may not be real."]}, "run_times": {"this_property": ["Our DFT code, r²SCAN single point with Bader charges (10 atoms, 8×8×8 k-mesh, spin-polarised): 34 s on 16 vCPUs (AMD EPYC)."]}}